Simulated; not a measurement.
{"formula": "Ti3AlC4", "space_group": "Pm-3m", "property": "pair of antisites", "of": {"defect": "Al and Ti on each other's sites", "charge": 0}, "method": {"name": "r²SCAN supercell, relaxed in a fixed cell", "program": "dft", "known_error": "It wasn't checked against measurement; in seven tests a larger cell changed it by up to 0.34 eV, and may change it by more where the two atoms aren't neighbours or leave their sites."}, "notes": ["Two nearby atoms of unlike elements, from among Al and Ti, were exchanged in a supercell of 72 atoms that repeats every 9.6 Å, and all atoms were relaxed in the fixed cell."], "values": {"energy_to_exchange_two_nearby_atoms_eV": 0.06}, "structure": {"cell": {"a": 4.314}, "sites": [["Ti", "3c", 0, 0.5, 0.5], ["Al", "1a", 0, 0, 0], ["C", "1b", 0.5, 0.5, 0.5], ["C", "3d", 0.5, 0, 0]], "relaxed_in": "r²SCAN", "starting_structure": "an ordered model of a disordered alloy, made by putting other elements into a structure from the Materials Project or the Crystallography Open Database and relaxing it with the learned potential PET-OMat"}, "ground_state": {"method": "r²SCAN", "program": "dft", "energy_above_hull_meV_per_atom": 233, "magnetic_order": "none"}, "notes_on_the_results": {"notes": ["The pair is Al–Ti (3.05 Å), whose exchange takes 0.06 eV.", "The mean distance to the atoms that were nearest to each site goes from 2.16 to 2.15 Å with Ti on Al's site (6 C) and from 2.16 to 2.17 Å with Al on Ti's site (6 C).", "A learned potential (PET-OMat) gave DFT its first guess, and found no other low minimum by pushing the atoms around this pair, leaving aside any in which it goes back."]}, "run_times": {"this_property": ["The learned potential PET-OMat, relaxations of a supercell with an antisite pair (72 atoms, 1 defect position): 22 s on 16 vCPUs (AMD EPYC).", "r²SCAN relaxation in a fixed cell, 2 runs (72 atoms, 3×3×3 k-mesh, 4 steps): 41 to 53 s each on 16 vCPUs (AMD EPYC).", "r²SCAN single point, 2 runs (72 atoms): 5 s (3×3×3 k-mesh, spin-polarised) and 9 s (6×6×6 k-mesh) on one H100 GPU.", "r²SCAN single point, 2 runs: 27 s (8 atoms, 1,944 k-points) and 81 s (72 atoms, 3×3×3 k-mesh, spin-polarised) on 16 vCPUs.", "r²SCAN single point (8 atoms, 243 k-points): 21 s on 4 vCPUs (Intel Xeon Platinum 8259CL).", "Together these used 61 vCPU-minutes and 15 s of an H100.", "Its runs, timed or not, include those on the perfect crystal."]}}